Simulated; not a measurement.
{"formula": "Y3AuS6", "space_group": "P-1", "property": "electric field gradients and quadrupole couplings", "method": {"name": "r²SCAN", "program": "dft", "known_error": "These runs use's own PAW data, which differ from the ground state's."}, "notes": ["The gradients are for atoms at rest. Vzz is the tensor's principal value of largest size. A coupling is the size of eQVzz/h, for the isotope's tabulated quadrupole moment Q (Stone, IAEA, INDC(NDS)-0833, 2021). A site's number counts its element's sites in the structure's order.", "Spin–orbit coupling is left out, which can move the gradients at and beside Au. In our tests it moved some heavy elements' by next to nothing, and Bi's in Bi₂Se₃ by over half."], "caution": "Some of these results are doubtful; see the notes after them.", "values": {"sites": {"Y1": {"Vzz_1e21_V_per_m2": 6.73, "asymmetry": 0.53}, "Y2": {"Vzz_1e21_V_per_m2": 3.32, "asymmetry": 0.65}, "Au": {"Vzz_1e21_V_per_m2": 17.9, "asymmetry": 0.18, "Vzz_axis": "at 90° to its shortest bond (to S)", "isotope": "197Au", "quadrupole_coupling_size_MHz": 236, "highest_NQR_line_MHz": 119}, "S1": {"Vzz_1e21_V_per_m2": 15.6, "asymmetry": 0.22, "isotope": "33S", "quadrupole_coupling_size_MHz": 26.1, "highest_NQR_line_MHz": 13.2}, "S2": {"Vzz_1e21_V_per_m2": 14.7, "asymmetry": 0.09, "isotope": "33S", "quadrupole_coupling_size_MHz": 24.7, "highest_NQR_line_MHz": 12.3}, "S3": {"Vzz_1e21_V_per_m2": -1.87, "asymmetry": 0.92, "isotope": "33S", "quadrupole_coupling_size_MHz": 3.14, "highest_NQR_line_MHz": 1.78}}}, "structure": {"cell": {"a": 4.182, "b": 6.691, "c": 8.486, "alpha": 88.7, "beta": 77.9, "gamma": 84.34}, "sites": [["Y", "1a", 0, 0, 0], ["Y", "2i", 0.3682, 0.5468, 0.2701], ["Au", "1b", 0, 0, 0.5], ["S", "2i", 0.1565, 0.6773, 0.5981], ["S", "2i", 0.172, 0.1694, 0.7052], ["S", "2i", 0.4436, 0.2635, 0.0324]], "relaxed_in": "r²SCAN", "starting_structure": "a calculated one from the Open Quantum Materials Database"}, "ground_state": {"method": "r²SCAN", "program": "dft", "energy_above_hull_meV_per_atom": 66, "magnetic_order": "none"}, "notes_on_the_results": {"notes": ["By Löwdin's projections in the DFT code, Au's d orbitals hold 9.37 electrons, and dxy + dx²−y² − (dxz + dyz)/2 − dz² is −0.46, with z along the axis of Vzz. These counts move charge from anions to cations, so they compare only between sites with like neighbours, and to about 0.03 electron. A positive imbalance makes Vzz more positive, but uneven p orbitals, which aren't counted, often outweigh it.", "The gradient at Au is less sure than the known error says. Those of linear gold(I) were 11 to 38% too small, and those of square-planar gold(III) up to 1.9 mm/s off, most of all where the measured one is near zero.", "Where the asymmetry is near 1, Vzz's sign and axis say little.", "The remaining notes are on the crystal's structure and ground state.", "At its size, the gap in r²SCAN is typically 20 to 40% too narrow, by our tests, and can be under half the real one."]}, "run_times": {"this_property": ["r²SCAN single point with electric field gradients (10 atoms, 192 k-points): 45 s on 4 vCPUs (Intel Xeon).", "r²SCAN single point (10 atoms, 192 k-points): 7 s on 16 vCPUs (AMD EPYC).", "Together these used 4.9 vCPU-minutes."]}}